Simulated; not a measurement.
{"formula": "Mn0.75Co0.25Pt3", "space_group": "Pm-3m", "property": "random alloy", "of": {"alloy": "Mn1-xCoxPt3", "x": 0.25}, "method": {"name": "r²SCAN on a special quasirandom cell of 64 atoms, at 0 K and without the entropy of mixing", "program": "The DFT code, and icet 4.0 for the arrangement", "known_error": "We have no test on such alloys, and in our tests on eight alloys of two metals, the mixing energy missed the measured or fitted one by 17 meV per atom on average, and by 48 in Cu–Au."}, "notes": ["Those differ slightly, which adds to the error of any difference between the runs, and can by itself fail a check.", "In our tests on metals, r²SCAN made strong magnets' moments 14% too large on average, and gave moments to many that have no magnetic order, which can also shift a mixing energy.", "Spin–orbit coupling is left out, though it is strong on Pt, and can change or remove the moments, and with them the order and any gap.", "The cell holds only 4 Co atoms, so it is a rough stand-in for a random alloy.", "The distances are means over each shared site's 12 nearest atoms.", "The formation energy is relative to antiferromagnetic δ-Mn (lower in r²SCAN than its usual form), ferromagnetic fcc Co (lower in r²SCAN than its usual form) and fcc Pt.", "r²SCAN puts the magnetic metals Cr, Fe and Co too low in energy beside many of their compounds, so one that has been made can seem unstable, most of all where that element is among its competing phases. In our tests, the formation energies of CoSb, Co₂P, Zr₂Co, HfCo₂, FeGe, FeSi and Cr₃Si lay about 0.1 to 0.2 eV per atom above measured ones, but those of Pt's alloys with Cr or Fe (CrPt₃, FePt, FePt₃ and Fe₃Pt) lay about as far below."], "caution": "Some of these results are doubtful; see the notes after them.", "structure": {"cell": {"a": 3.901}, "sites": [[{"Mn": 0.75, "Co": 0.25}, "1a", 0, 0, 0], ["Pt", "3c", 0, 0.5, 0.5]], "relaxed_in": "r²SCAN", "starting_structure": "one between the relaxed MnPt3 and CoPt3, both begun in the structure of MnPt3, which is a measured one from the Crystallography Open Database"}, "values": {"mixing_energy_meV_per_atom": 7.0, "interaction_parameter_eV_per_shared_site": 0.15, "formation_energy_eV_per_atom": -0.412, "net_spin_moment_μB_per_atom": 1.09, "mean_sizes_of_spin_moments_in_atomic_spheres_μB": {"Mn": 4.07, "Co": 2.34, "Pt": 0.25}, "density_g_per_cm3": 17.93, "volume_Å3_per_atom": 14.84, "volume_above_vegards_law_percent": 0.1, "mean_nearest_neighbour_distances_Å": {"Mn–Pt": 2.76, "Co–Pt": 2.75}}, "ground_state": {"method": "r²SCAN", "program": "dft", "energy_above_hull_meV_per_atom": 7}, "notes_on_the_results": {"notes": ["The mixing energy takes the end members on their usual meshes, and would be 7.2 meV per atom with them on the cell's own k-points. In our tests on small cells of metals, the k-points left errors of up to 4 meV per atom in the mixing energy.", "The cell's spins were started in the ferromagnetic order that was found for MnPt3, but any on Co as they lie in CoPt3. No other start was tried, so a lower state may exist, and a real alloy's spins may be disordered. The mixing energy is taken from each end member's own lowest state, which for CoPt3 is ferromagnetic.", "MnPt3 has no spin on some or all of the sites of Pt, whose spins were started all parallel, which needn't be their own order.", "The structure is the supercell's average, in MnPt3's symmetry, and the atoms lie up to 0.04 Å from its sites. A learned potential took the relaxation's first steps, and DFT finished it.", "Another structure of this formula, one from Alexandria in space group P4/mmm, lies 3 meV per atom below the crystal, which counts as a tie, and has nearly the same volume."]}, "run_times": {"this_property": ["r²SCAN single point, 10 runs (spin-polarised): from 4 s (4 atoms, 686 k-points, light settings) to 65 s (8 atoms, 1,728 k-points) on 4 vCPUs, summing to 2.7 min.", "r²SCAN relaxation (4 atoms, 686 k-points, spin-polarised, 4 steps): 4 s on 4 vCPUs (AMD EPYC 9R45).", "r²SCAN relaxation, 2 runs (spin-polarised): 6 s (4 atoms, 3,456 k-points, 4 steps) and 22 s (8 atoms, 1,728 k-points, 5 steps) on 16 vCPUs (AMD EPYC).", "r²SCAN single point with band energies (4 atoms, 3,456 k-points, bands at 140 k-points, spin-polarised): 17 s on 4 vCPUs (Intel Xeon 6975P-C).", "r²SCAN single point with density of states (4 atoms, 2,916 k-points, spin-polarised): 9 s on 4 vCPUs (Intel Xeon 6975P-C).", "r²SCAN+SOC single point with density of states (4 atoms, 2,916 k-points): 4.8 min on 4 vCPUs (Intel Xeon 6975P-C).", "The learned potential PET-OMat, first guess at the structure, which DFT may not use (4 atoms): 10 s on 4 vCPUs (Intel Xeon).", "r²SCAN single point, 10 runs: from 5 s (4 atoms, 686 k-points, light settings) to 51 s (8 atoms, 810 k-points, spin-polarised) on 4 vCPUs (Intel Xeon), summing to 2.6 min.", "r²SCAN single point, 2 runs (spin-polarised): 24 s (16 atoms, 256 k-points, light settings) and 48 min (64 atoms, 5×5×5 k-mesh) on 16 vCPUs (Intel Xeon).", "r²SCAN relaxation (4 atoms, 686 k-points, spin-polarised, 5 steps): 17 s on 4 vCPUs (Intel Xeon).", "r²SCAN relaxation, 2 runs (spin-polarised, 4 steps): 9 s (4 atoms, 3,456 k-points) and 16 min (64 atoms, 60 k-points) on 16 vCPUs.", "r²SCAN single point (8 atoms, 810 k-points, spin-polarised): 50 s on 16 vCPUs (AMD EPYC).", "r²SCAN single point with band energies (4 atoms, 3,456 k-points, bands at 140 k-points, spin-polarised): 30 s on 4 vCPUs (Intel Xeon).", "The learned potential PET-OMat, relaxations of the shaken end members, with the choice of their supercell (64 atoms): 15 s on 4 vCPUs (Intel Xeon).", "icet and the learned potential PET-OMat, search for a special quasirandom structure, and its relaxation to start DFT from (64 atoms): 14 s on 4 vCPUs (Intel Xeon).", "Together these used 18 vCPU-hours.", "Of these, the runs added for a random alloy's supercell (methods run: r²SCAN, a learned potential) used 18 vCPU-hours.", "A calculation may also rest on runs that weren't added for it.", "Its runs, timed or not, include those on its pure end members."]}}